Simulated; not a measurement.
{"formula": "Ce6Si4S17", "space_group": "P-1", "property": "orbital make-up of the electronic states", "method": {"name": "r²SCAN, with Löwdin's projections of the states", "program": "our DFT code", "known_error": "In our tests on 61 crystals, our DFT code and VASP agreed within 0.05 eV on a centre and 1 point on a share nine times in ten, but another choice of orbitals often changes a share by 10 to 60% of itself, and typically moves a centre by 0.1 eV, or by 0.3 for an early metal's d and 0.7 for a metal's p."}, "notes": ["Our DFT code projects the states on free atoms' orbitals, made orthogonal by Löwdin's method, and our own script averages over energy, so counts and shares are approximate.", "The remaining notes are on the crystal's structure and ground state.", "r²SCAN leaves the 4f electron of trivalent Ce at the Fermi level, which can make an insulator a metal. A partly filled 4f shell has several states in r²SCAN, and a calculation can end in one that is up to 0.1 eV per atom above the lowest.", "Beside the open 4f shell of trivalent Ce, Eu or Yb, the gap in r²SCAN usually opens at the 4f levels, and was 4 to 8 times too narrow in our tests on five oxides.", "r²SCAN can choose the wrong magnetic order, or give one to a crystal that really has none."], "caution": "The crystal's structure or ground state is in some doubt; see the notes after the results.", "structure": {"cell": {"a": 9.004, "b": 10.058, "c": 14.372, "alpha": 82.14, "beta": 86.82, "gamma": 89.3}, "sites": [["Ce", "2i", 0.0209, 0.2692, 0.4591], ["Ce", "2i", 0.0826, 0.5804, 0.1668], ["Ce", "2i", 0.1057, 0.8827, 0.8176], ["Ce", "2i", 0.3311, 0.9124, 0.342], ["Ce", "2i", 0.3686, 0.5671, 0.6759], ["Ce", "2i", 0.4472, 0.2376, 0.0009], ["Si", "2i", 0.231, 0.9384, 0.0985], ["Si", "2i", 0.2488, -0.0021, 0.5842], ["Si", "2i", 0.2513, 0.5589, 0.9241], ["Si", "2i", 0.2741, 0.5586, 0.3938], ["S", "2i", 0.0101, 0.8737, 0.1141], ["S", "2i", 0.0152, 0.9934, 0.6232], ["S", "2i", 0.0424, 0.6474, 0.9524], ["S", "2i", 0.0696, 0.6445, 0.7219], ["S", "2i", 0.1063, 0.7003, 0.3456], ["S", "2i", 0.1861, 0.4819, 0.5314], ["S", "2i", 0.2482, 0.1133, 0.1667], ["S", "2i", 0.2568, 0.3858, 0.8521], ["S", "2i", 0.2945, 0.8072, 0.5408], ["S", "2i", 0.2983, 0.4112, 0.3039], ["S", "2i", 0.3084, 0.1316, 0.4632], ["S", "2i", 0.3212, 0.9814, 0.9572], ["S", "2i", 0.3395, 0.4999, 0.0569], ["S", "2i", 0.3557, 0.0256, 0.7061], ["S", "2i", 0.3666, 0.7839, 0.1657], ["S", "2i", 0.3833, 0.7097, 0.8402], ["S", "2i", 0.4809, 0.6539, 0.3943]], "relaxed_in": "r²SCAN", "starting_structure": "a measured one from the Crystallography Open Database"}, "values": {"filled_shells": null, "shares_of_the_band_edges_percent": null}, "ground_state": {"method": "r²SCAN", "program": "our DFT code", "energy_above_hull_meV_per_atom": 4, "magnetic_order": "ferrimagnetic", "kind_of_order_is_decided_in_this_method": false}, "notes_on_the_results": {"notes": ["A run for this analysis departs from the ground state's: a moment differs by 1.99 μB. So one of the two isn't converged, or they are in different states. For that reason its figures, which follow, don't count as the crystal's values. Filled states per atom, of the shells that this analysis covers, with their centre, and in brackets their mean energies around the 10% and the 90% mark: Ce 5d, 1.6 electrons at −4.48 eV (−12.71 to −2.06); Ce 4f, 1.2 electrons at −0.47 eV (−2.42 to −0.04); Si 3p, 2.2 electrons at −7.86 eV (−13.48 to −4.14); S 3p, 4.6 electrons at −3.35 eV (−5.82 to −1.78). Energies are from the valence-band top, and states are counted down to −12 eV, or −17 for Ce 5d, Si 3p and S 3p. A shell may have gaps between its marks, and a little weight in a distant band can pull either one far out. The d shell of Ce is wide enough to take in part of its neighbours' states, so its count can be too high.", "A run for this analysis departs from the ground state's: a moment differs by 1.99 μB. So one of the two isn't converged, or they are in different states. For that reason its figures, which follow, don't count as the crystal's values. States within 0.3 eV of the valence-band top: 98% Ce 4f and 1% S 3p. The highest filled state itself is 98% Ce 4f, 1% S 3p and 1% Ce 5d. States within 0.3 eV of the conduction-band bottom: 96% Ce 4f, 1% Ce 5d and 1% S 3p. The lowest empty state itself is 97% Ce 4f, 1% Ce 5d and 1% S 3p. The analysis covers only Ce 5d, Ce 4f, Si 3p and S 3p, so any other shell, such as the s of Ce, counts among the other orbitals, however large its part. The other spin's edge lies 0.17 eV below the top and 0.12 eV above the bottom. The top and the bottom have opposite spins.", "The remaining notes are on the crystal's structure and ground state.", "The magnetic order is undecided, since the lowest states are too close to rank with confidence."]}, "run_times": {"this_property": ["Our DFT code, r²SCAN single point with density of states, with its SCF unconverged, 2 runs (54 atoms, 168-point k-mesh for the density of states, spin-polarised): 24 min (36 k-points) and 84 min (75 k-points) on 16 vCPUs (AMD EPYC).", "Our DFT code, r²SCAN single point with density of states, 2 runs (54 atoms, 168-point k-mesh for the density of states, spin-polarised): 51 min (36 k-points) and 2.4 h (75 k-points) on 32 vCPUs (Intel Xeon).", "Together these used 132 vCPU-hours."]}}